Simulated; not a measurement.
{"series": "on hydroxylated monoclinic HfO₂(-111), with 2.3 terminal OH, 2.3 bridging OH and 2.3 H₂O per nm²: MCl₄ binds at O–H and loses Cl as HCl", "what_changes": "the central atom M", "about": "These values are gathered from the members' own records, and the series may have further members that aren't given here. A pair of members is compared in the methods that have both. The methods disagree on it if two put it in opposite orders, each by more than any stated margin, and it's otherwise too close to tell if one is within that margin. Signs are counted likewise. A percentage is null where the mean size is within the margin. Agreement between methods doesn't show that they're right.", "quantities": [{"quantity": "the largest rise on the whole way from the reactants to the products, any desorption included, in eV", "methods_and_checks": ["Plane-wave PAW DFT on slabs in VASP 6.6.1, with no zero-point terms. A learned potential proposed the structures, r²SCAN+rVV10 converged them, and any other method is a single point on those. This sort of step missed our check against measurements. Against 4 measured apparent activation energies, of silanes with silica's OH and of water with Al–CH₃, with zero-point terms added, r²SCAN+rVV10 was off by 0.27 eV on average (31% of their mean size), and too low in 2. On the same structures the error was 0.26 eV (30%) in HSE06-D3(BJ), 0.28 eV (33%) in rev-vdW-DF2, 0.48 eV (56%) in RPBE. Of 5 differences over 0.3 eV between those cases, r²SCAN+rVV10 had the right sign in 3, and was off by 0.45 eV (55%) on average. One reference was measured in supercritical CO₂, and one is our slope through two measured rates. No barrier of a metal precursor, or on a nitride, was checked. As a rough test of energies, one molecule's ligand exchanges in r²SCAN+rVV10 released this share of a whole cycle's measured heat, which includes the film's condensation: 72% for Al₂O₃. These checks, and any counts of repeated searches, are from calculations in our DFT code, another code. On our DFT code's structures for 81 cases, VASP's barriers and energies differed from that code's by a mean 0.016 eV in r²SCAN+rVV10 (1.4% of their mean size), by 0.009 eV or less in HSE06-D3(BJ) and RPBE (under 1%), and by 0.031 eV in rev-vdW-DF2 (3%). In the 38 quickest of 64 cases that were repeated whole, r²SCAN+rVV10's values differed by a median 0.013 eV (1%). But three of those searches ended with another path or site, and had values up to fourfold, or 1.5 eV, apart. RPBE has no dispersion term, so can put a state that dispersion binds, as it does a large adsorbed molecule, far too high. The methods' agreement is therefore also counted without it."], "members": [{"member": "Hf", "note": "Its own record lists a doubt. Its largest rise ends at a product far above its lowest.", "r²SCAN+rVV10": 2.01, "HSE06-D3(BJ)": 2.03, "rev-vdW-DF2": 1.83, "RPBE": 1.17}, {"member": "Si", "note": "Its own record lists a doubt. Its largest rise ends at a product far above its lowest.", "r²SCAN+rVV10": 1.59, "HSE06-D3(BJ)": 1.63, "rev-vdW-DF2": 1.46, "RPBE": 0.88}, {"member": "Ti", "note": "Its own record lists a doubt.", "r²SCAN+rVV10": 0.95, "HSE06-D3(BJ)": 0.98, "rev-vdW-DF2": 0.81, "RPBE": 0.66}, {"member": "Zr", "note": "No path was found."}], "agreement": {"margin": 0.03, "all methods but RPBE": {"on_each_member's_sign": {"agree": 3, "disagree": 0}, "on_each_pair's_order": {"agree": 3, "disagree": 0}}, "all methods": {"on_each_member's_sign": {"agree": 3, "disagree": 0}, "on_each_pair's_order": {"agree": 3, "disagree": 0}}, "HSE06-D3(BJ) against r²SCAN+rVV10": {"on_each_member's_sign": {"agree": 3, "disagree": 0}, "on_each_pair's_order": {"agree": 3, "disagree": 0}, "mean_difference": 0.03, "mean_absolute_difference_as_percent_of_the_mean_size": 2.0, "mean_absolute_difference_in_changes_between_members_as_percent_of_their_mean_size": 1.9}, "rev-vdW-DF2 against r²SCAN+rVV10": {"on_each_member's_sign": {"agree": 3, "disagree": 0}, "on_each_pair's_order": {"agree": 3, "disagree": 0}, "mean_difference": -0.15, "mean_absolute_difference_as_percent_of_the_mean_size": 9.9, "mean_absolute_difference_in_changes_between_members_as_percent_of_their_mean_size": 4.7}, "RPBE against r²SCAN+rVV10": {"on_each_member's_sign": {"agree": 3, "disagree": 0}, "on_each_pair's_order": {"agree": 3, "disagree": 0}, "mean_difference": -0.613, "mean_absolute_difference_as_percent_of_the_mean_size": 40.4, "mean_absolute_difference_in_changes_between_members_as_percent_of_their_mean_size": 51.9}}}, {"quantity": "the adsorption energy, in eV", "methods_and_checks": ["Plane-wave PAW DFT on slabs in VASP 6.6.1, with no zero-point terms. A learned potential proposed the structures, r²SCAN+rVV10 converged them, and any other method is a single point on those. This sort of step missed our check against measurements. Against 4 measured apparent activation energies, of silanes with silica's OH and of water with Al–CH₃, with zero-point terms added, r²SCAN+rVV10 was off by 0.27 eV on average (31% of their mean size), and too low in 2. On the same structures the error was 0.26 eV (30%) in HSE06-D3(BJ), 0.28 eV (33%) in rev-vdW-DF2, 0.48 eV (56%) in RPBE. Of 5 differences over 0.3 eV between those cases, r²SCAN+rVV10 had the right sign in 3, and was off by 0.45 eV (55%) on average. One reference was measured in supercritical CO₂, and one is our slope through two measured rates. No barrier of a metal precursor, or on a nitride, was checked. As a rough test of energies, one molecule's ligand exchanges in r²SCAN+rVV10 released this share of a whole cycle's measured heat, which includes the film's condensation: 72% for Al₂O₃. These checks, and any counts of repeated searches, are from calculations in our DFT code, another code. On our DFT code's structures for 81 cases, VASP's barriers and energies differed from that code's by a mean 0.016 eV in r²SCAN+rVV10 (1.4% of their mean size), by 0.009 eV or less in HSE06-D3(BJ) and RPBE (under 1%), and by 0.031 eV in rev-vdW-DF2 (3%). In the 38 quickest of 64 cases that were repeated whole, r²SCAN+rVV10's values differed by a median 0.013 eV (1%). But three of those searches ended with another path or site, and had values up to fourfold, or 1.5 eV, apart. RPBE has no dispersion term, so can put a state that dispersion binds, as it does a large adsorbed molecule, far too high. The methods' agreement is therefore also counted without it."], "members": [{"member": "Hf", "note": "Its own record lists a doubt. In its adsorbed state a bond of the surface's own has already changed. Its largest rise ends at a product far above its lowest.", "r²SCAN+rVV10": -2.89, "HSE06-D3(BJ)": -3.0, "rev-vdW-DF2": -2.37, "RPBE": -0.48}, {"member": "Si", "note": "Its own record lists a doubt. In its adsorbed state a bond of the surface's own has already changed. Its adsorbed state lies past the path's highest saddle, and isn't the one in which the gas first binds. Its largest rise ends at a product far above its lowest.", "r²SCAN+rVV10": -1.44, "HSE06-D3(BJ)": -1.58, "rev-vdW-DF2": -1.11, "RPBE": 0.88}, {"member": "Ti", "note": "Its own record lists a doubt. In its adsorbed state a bond of the surface's own has already changed.", "r²SCAN+rVV10": -2.21, "HSE06-D3(BJ)": -2.39, "rev-vdW-DF2": -1.73, "RPBE": 0.15}, {"member": "Zr", "note": "Its own record lists a doubt. In its adsorbed state a bond of the surface's own has already changed.", "r²SCAN+rVV10": -2.78, "HSE06-D3(BJ)": -2.97, "rev-vdW-DF2": -2.31, "RPBE": -0.41}], "agreement": {"margin": 0.03, "all methods but RPBE": {"on_each_member's_sign": {"agree": 4, "disagree": 0}, "on_each_pair's_order": {"agree": 5, "disagree": 0, "too_close_to_tell": 1}}, "all methods": {"on_each_member's_sign": {"agree": 2, "disagree": 2}, "on_each_pair's_order": {"agree": 5, "disagree": 0, "too_close_to_tell": 1}}, "HSE06-D3(BJ) against r²SCAN+rVV10": {"on_each_member's_sign": {"agree": 4, "disagree": 0}, "on_each_pair's_order": {"agree": 5, "disagree": 0, "too_close_to_tell": 1}, "mean_difference": -0.155, "mean_absolute_difference_as_percent_of_the_mean_size": 6.7, "mean_absolute_difference_in_changes_between_members_as_percent_of_their_mean_size": 5.7}, "rev-vdW-DF2 against r²SCAN+rVV10": {"on_each_member's_sign": {"agree": 4, "disagree": 0}, "on_each_pair's_order": {"agree": 6, "disagree": 0}, "mean_difference": 0.45, "mean_absolute_difference_as_percent_of_the_mean_size": 19.3, "mean_absolute_difference_in_changes_between_members_as_percent_of_their_mean_size": 11.8}, "RPBE against r²SCAN+rVV10": {"on_each_member's_sign": {"agree": 2, "disagree": 2}, "on_each_pair's_order": {"agree": 6, "disagree": 0}, "mean_difference": 2.36, "mean_absolute_difference_as_percent_of_the_mean_size": 101.5, "mean_absolute_difference_in_changes_between_members_as_percent_of_their_mean_size": 5.7}}}, {"quantity": "the reaction energy, in eV", "methods_and_checks": ["Plane-wave PAW DFT on slabs in VASP 6.6.1, with no zero-point terms. A learned potential proposed the structures, r²SCAN+rVV10 converged them, and any other method is a single point on those. This sort of step missed our check against measurements. Against 4 measured apparent activation energies, of silanes with silica's OH and of water with Al–CH₃, with zero-point terms added, r²SCAN+rVV10 was off by 0.27 eV on average (31% of their mean size), and too low in 2. On the same structures the error was 0.26 eV (30%) in HSE06-D3(BJ), 0.28 eV (33%) in rev-vdW-DF2, 0.48 eV (56%) in RPBE. Of 5 differences over 0.3 eV between those cases, r²SCAN+rVV10 had the right sign in 3, and was off by 0.45 eV (55%) on average. One reference was measured in supercritical CO₂, and one is our slope through two measured rates. No barrier of a metal precursor, or on a nitride, was checked. As a rough test of energies, one molecule's ligand exchanges in r²SCAN+rVV10 released this share of a whole cycle's measured heat, which includes the film's condensation: 72% for Al₂O₃. These checks, and any counts of repeated searches, are from calculations in our DFT code, another code. On our DFT code's structures for 81 cases, VASP's barriers and energies differed from that code's by a mean 0.016 eV in r²SCAN+rVV10 (1.4% of their mean size), by 0.009 eV or less in HSE06-D3(BJ) and RPBE (under 1%), and by 0.031 eV in rev-vdW-DF2 (3%). In the 38 quickest of 64 cases that were repeated whole, r²SCAN+rVV10's values differed by a median 0.013 eV (1%). But three of those searches ended with another path or site, and had values up to fourfold, or 1.5 eV, apart. RPBE has no dispersion term, so can put a state that dispersion binds, as it does a large adsorbed molecule, far too high. The methods' agreement is therefore also counted without it."], "members": [{"member": "Hf", "note": "Its own record lists a doubt. Its largest rise ends at a product far above its lowest.", "r²SCAN+rVV10": -2.0, "HSE06-D3(BJ)": -2.16, "rev-vdW-DF2": -1.62, "RPBE": -0.32}, {"member": "Si", "note": "Its own record lists a doubt. In RPBE another of its products lies lower. Its largest rise ends at a product far above its lowest.", "r²SCAN+rVV10": -0.94, "HSE06-D3(BJ)": -1.11, "rev-vdW-DF2": -0.71, "RPBE": 0.62}, {"member": "Ti", "note": "Its own record lists a doubt.", "r²SCAN+rVV10": -1.48, "HSE06-D3(BJ)": -1.8, "rev-vdW-DF2": -1.16, "RPBE": 0.03}, {"member": "Zr", "note": "Its own record lists a doubt.", "r²SCAN+rVV10": -1.85, "HSE06-D3(BJ)": -2.09, "rev-vdW-DF2": -1.52, "RPBE": -0.21}], "agreement": {"margin": 0.03, "all methods but RPBE": {"on_each_member's_sign": {"agree": 4, "disagree": 0}, "on_each_pair's_order": {"agree": 6, "disagree": 0}}, "all methods": {"on_each_member's_sign": {"agree": 2, "disagree": 1, "too_close_to_tell": 1}, "on_each_pair's_order": {"agree": 6, "disagree": 0}}, "HSE06-D3(BJ) against r²SCAN+rVV10": {"on_each_member's_sign": {"agree": 4, "disagree": 0}, "on_each_pair's_order": {"agree": 6, "disagree": 0}, "mean_difference": -0.223, "mean_absolute_difference_as_percent_of_the_mean_size": 14.2, "mean_absolute_difference_in_changes_between_members_as_percent_of_their_mean_size": 15.5}, "rev-vdW-DF2 against r²SCAN+rVV10": {"on_each_member's_sign": {"agree": 4, "disagree": 0}, "on_each_pair's_order": {"agree": 6, "disagree": 0}, "mean_difference": 0.315, "mean_absolute_difference_as_percent_of_the_mean_size": 20.1, "mean_absolute_difference_in_changes_between_members_as_percent_of_their_mean_size": 13.0}, "RPBE against r²SCAN+rVV10": {"on_each_member's_sign": {"agree": 2, "disagree": 1, "too_close_to_tell": 1}, "on_each_pair's_order": {"agree": 6, "disagree": 0}, "mean_difference": 1.6, "mean_absolute_difference_as_percent_of_the_mean_size": 101.9, "mean_absolute_difference_in_changes_between_members_as_percent_of_their_mean_size": 16.6}}}]}